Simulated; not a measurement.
{"material": "amorphous Dy₀.₆Hf₀.₄O₁.₇ on SiGe₃", "family": "amorphous insulators on silicon, germanium and other cubic channels", "design": {"channel": "SiGe3", "host": "Dy", "guest": "Hf", "share": 0.4, "nitrogen": 0}, "what": "one periodic stack of amorphous Dy₀.₆Hf₀.₄O₁.₇ and SiGe₃(001), with two interfaces", "formula": "Dy26Hf17Ge64O89Si24", "method": "A stack is periodic, with two abrupt interfaces on SiGe₃(001), and has no native oxide, interlayer, hydrogen or fixed charge. The insulator has just enough extra anions to take the electrons of the faces' cut bonds. The channel is an unstrained, ordered cell of eight atoms, and not a random alloy. The insulator was melted and quenched between the faces by the learned potential PET-MAD, with every mass set to 25 u, under restraints that keep the channel whole, its back bonds free of anions, the anions apart and the film unpolarised. Then r²SCAN relaxed it for up to about eight steps at one k-point, with the channel's inner planes held, and lined up the two sides by the potentials at their atoms. The insulator's edges are medians over 6 cells of the glass alone, which PET-MAD quenched and r²SCAN relaxed. They are from PBE0 with 1/ε∞ of exact exchange, in one snapshot of PET-MAD's zero-point and 300 K vibrations. The channel's edges are HSE06's at r²SCAN's lattice, with the valence edge raised as spin–orbit coupling raises r²SCAN's. The code is our DFT code, but for the channel's lattice and spin–orbit shift and the glass's ε∞, which are VASP's.", "check_against_measurements": {"summary": "This method failed its check, against internal photoemission from one group on 12 channels and photoemission from seven groups on silicon. Between channels, a change in the insulator's conduction edge over the channel's valence edge was 0.68 eV off (root mean square), where 0.5 was allowed and predicting no change gives 0.70. A change of insulator was 0.69 eV off for electrons, against 0.64, and 0.87 for holes, against 0.92. Without silica, both were about twice as far off as predicting no change. Against internal photoemission, the conduction edges of insulators other than silica lay 0.5 eV too low on silicon, on average, and 0.5 eV too high on germanium. Barriers for holes were 0.7 eV too high on average, and Al₂O₃'s and HfO₂'s on silicon 0.9 to 2.3 eV too high. Nine of the alloy channels weren't compared, SiGe among them. The channel's gap, which the barrier for electrons subtracts, is unchecked, as are the density, the permittivity and the bonds.", "properties": {}}, "known_limit": "Where our DFT code holds a lanthanide's 4f shell in the core, it uses pslibrary's PAW files with an added f projector. That projector was set by agreement with VASP, so a repeat in VASP isn't wholly independent.", "caveats": ["The potential feels no long-range field, and it sets where the ions near the interface end up, and so the interface's dipole. Melting eight pairs again in r²SCAN moved their mean barriers by up to 0.7 eV, and the standard errors leave that out.", "A stack has a gap if r²SCAN gives it over 0.3 eV at its one k-point. The others are averaged in, and the mean is unsound if they are the majority.", "The learned potential treated Dy as Y. DFT has Dy with its 4f shell in the core, so the edges leave out any 4f levels.", "By our own rule, a cell is partly crystallised if its cations' strongest Bragg peak is over half a perfect crystal's. Glassy ones have 0.15 to 0.4 of it, and some lie between.", "The hybrid's gaps of these glasses can miss those of real films by about 2 eV either way. Silica's is 9.9 eV against a measured 8.9 (Afanas'ev and Stesmans, 2000)."], "this_stack": {"electron_barrier_ev": 2.253, "hole_barrier_ev": 2.992, "r2scan_gap_at_one_k_point_ev": 0.17}, "mean_of_all_stacks": {"electron_barrier_ev": 2.362, "hole_barrier_ev": 2.882, "percent_with_a_gap": 70.0}, "partly_crystallised": false, "strongest_bragg_peak_of_the_cations": 0.285, "mean_atom_of_the_channel_faces": {"bonds_to_insulator_anions": 2.062, "bonds_to_insulator_cations": 0.062, "bonds_along_the_face": 0.0, "share_with_under_four_bonds": 0.062}, "largest_force_left_ev_angstrom": 0.11, "quench_ps": 13.8, "structure_from_learned_potential": {"lattice_angstrom": [[11.229, 0.0, 0.0], [0.0, 11.229, 0.0], [0.0, 0.0, 31.246]], "sites_fractional": [["Ge", 0.9808, 0.9781, 0.4476], ["Ge", 0.271, 0.2626, 0.4481], ["Ge", 0.9975, 0.4655, 0.4509], ["Ge", 0.2519, 0.7638, 0.4439], ["Ge", 0.477, 0.9755, 0.4458], ["Ge", 0.7737, 0.2584, 0.4575], ["Ge", 0.4889, 0.4653, 0.4495], ["Ge", 0.757, 0.7773, 0.4553], ["Ge", 0.3752, 0.1227, 0.4023], ["Ge", 0.3752, 0.6137, 0.4066], ["Ge", 0.8646, 0.1192, 0.4055], ["Ge", 0.8681, 0.6174, 0.4123], ["Si", 0.1319, 0.3704, 0.4018], ["Si", 0.1199, 0.8754, 0.3995], ["Si", 0.6363, 0.3676, 0.4064], ["Si", 0.6253, 0.8725, 0.4035], ["Si", 0.2468, 0.0006, 0.3588], ["Si", 0.2485, 0.4992, 0.3596], ["Si", 0.7445, 0.9972, 0.3597], ["Si", 0.7492, 0.4992, 0.3623], ["Ge", 0.9989, 0.2454, 0.3609], ["Ge", 0.9922, 0.7422, 0.3614], ["Ge", 0.5065, 0.2498, 0.3605], ["Ge", 0.4993, 0.7453, 0.3609], ["Ge", 0.1264, 0.1236, 0.3145], ["Ge", 0.3736, 0.3764, 0.3145], ["Ge", 0.1264, 0.6236, 0.3145], ["Ge", 0.3736, 0.8764, 0.3145], ["Ge", 0.6264, 0.1236, 0.3145], ["Ge", 0.8736, 0.3764, 0.3145], ["Ge", 0.6264, 0.6236, 0.3145], ["Ge", 0.8736, 0.8764, 0.3145], ["Ge", 0.0014, 0.9986, 0.2685], ["Ge", 0.2486, 0.2514, 0.2685], ["Ge", 0.0014, 0.4986, 0.2685], ["Ge", 0.2486, 0.7514, 0.2685], ["Ge", 0.5014, 0.9986, 0.2685], ["Ge", 0.7486, 0.2514, 0.2685], ["Ge", 0.5014, 0.4986, 0.2685], ["Ge", 0.7486, 0.7514, 0.2685], ["Ge", 0.3736, 0.1236, 0.2236], ["Ge", 0.3736, 0.6236, 0.2236], ["Ge", 0.8736, 0.1236, 0.2236], ["Ge", 0.8736, 0.6236, 0.2236], ["Si", 0.1264, 0.3764, 0.2236], ["Si", 0.1264, 0.8764, 0.2236], ["Si", 0.6264, 0.3764, 0.2236], ["Si", 0.6264, 0.8764, 0.2236], ["Si", 0.2486, 0.9986, 0.1797], ["Si", 0.2486, 0.4986, 0.1797], ["Si", 0.7486, 0.9986, 0.1797], ["Si", 0.7486, 0.4986, 0.1797], ["Ge", 0.0014, 0.2514, 0.1797], ["Ge", 0.0014, 0.7514, 0.1797], ["Ge", 0.5014, 0.2514, 0.1797], ["Ge", 0.5014, 0.7514, 0.1797], ["Ge", 0.1264, 0.1236, 0.1348], ["Ge", 0.3736, 0.3764, 0.1348], ["Ge", 0.1264, 0.6236, 0.1348], ["Ge", 0.3736, 0.8764, 0.1348], ["Ge", 0.6264, 0.1236, 0.1348], ["Ge", 0.8736, 0.3764, 0.1348], ["Ge", 0.6264, 0.6236, 0.1348], ["Ge", 0.8736, 0.8764, 0.1348], ["Ge", 0.0033, 0.0033, 0.0859], ["Ge", 0.2412, 0.2621, 0.0839], ["Ge", 0.0072, 0.4975, 0.0865], ["Ge", 0.2548, 0.7484, 0.0895], ["Ge", 0.4955, 0.0052, 0.0906], ["Ge", 0.7505, 0.2524, 0.0878], ["Ge", 0.4996, 0.5032, 0.0862], ["Ge", 0.7551, 0.7473, 0.0889], ["Ge", 0.375, 0.1334, 0.0435], ["Ge", 0.3577, 0.6151, 0.0394], ["Ge", 0.8826, 0.1389, 0.0393], ["Ge", 0.8807, 0.6218, 0.0417], ["Si", 0.1252, 0.3922, 0.0315], ["Si", 0.1491, 0.8865, 0.0453], ["Si", 0.6362, 0.3853, 0.0431], ["Si", 0.6285, 0.8822, 0.0514], ["Si", 0.2899, 0.9864, 0.997], ["Si", 0.2144, 0.5351, 0.969], ["Si", 0.7296, 0.0172, 0.0068], ["Si", 0.7569, 0.4952, 0.9902], ["Ge", 0.9809, 0.2777, 0.9829], ["Ge", 0.0371, 0.7501, 0.0023], ["Ge", 0.5225, 0.2412, 0.9993], ["Ge", 0.4878, 0.7753, 0.0068], ["O", 0.3914, 0.8656, 0.5508], ["Dy", 0.6052, 0.1128, 0.7517], ["Hf", 0.3723, 0.7454, 0.5981], ["O", 0.8921, 0.8655, 0.8024], ["O", 0.1447, 0.4708, 0.9293], ["O", 0.3517, 0.6249, 0.6561], ["O", 0.3796, 0.3717, 0.619], ["Hf", 0.5898, 0.2624, 0.868], ["O", 0.6772, 0.4285, 0.5925], ["O", 0.0769, 0.8341, 0.6875], ["O", 0.9956, 0.1212, 0.6698], ["O", 0.7379, 0.517, 0.784], ["O", 0.9131, 0.6065, 0.7288], ["O", 0.9903, 0.0965, 0.5825], ["O", 0.1898, 0.21, 0.8904], ["O", 0.5301, 0.017, 0.4957], ["Hf", 0.2953, 0.0703, 0.8756], ["Dy", 0.1006, 0.9581, 0.6259], ["O", 0.919, 0.9281, 0.8826], ["Dy", 0.5777, 0.9916, 0.9278], ["O", 0.9171, 0.3317, 0.4702], ["Dy", 0.0653, 0.4553, 0.7346], ["Hf", 0.534, 0.984, 0.5585], ["O", 0.4087, 0.9071, 0.9831], ["O", 0.2524, 0.0971, 0.8159], ["O", 0.4224, 0.2057, 0.8667], ["O", 0.2795, 0.8551, 0.6399], ["Dy", 0.2093, 0.4836, 0.6259], ["O", 0.354, 0.5316, 0.9482], ["Dy", 0.5219, 0.5005, 0.6355], ["O", 0.0269, 0.0336, 0.499], ["O", 0.5872, 0.5626, 0.6976], ["O", 0.9026, 0.3412, 0.7395], ["O", 0.1831, 0.3172, 0.7599], ["Dy", 0.3234, 0.356, 0.9037], ["Dy", 0.9871, 0.9632, 0.7379], ["O", 0.9023, 0.3108, 0.5747], ["O", 0.3802, 0.3629, 0.4689], ["Dy", 0.7595, 0.4731, 0.712], ["O", 0.5223, 0.9119, 0.6216], ["O", 0.884, 0.3558, 0.6555], ["O", 0.4102, 0.0884, 0.7322], ["Dy", 0.8037, 0.7222, 0.7706], ["O", 0.4691, 0.6714, 0.8661], ["O", 0.8999, 0.8574, 0.6242], ["O", 0.6784, 0.1279, 0.8933], ["Dy", 0.3084, 0.623, 0.8205], ["O", 0.2108, 0.1936, 0.4932], ["O", 0.921, 0.6311, 0.8852], ["Hf", 0.015, 0.2531, 0.627], ["O", 0.6826, 0.6204, 0.8855], ["O", 0.7523, 0.9396, 0.9635], ["O", 0.8343, 0.8245, 0.7098], ["O", 0.6767, 0.2834, 0.7135], ["Dy", 0.2444, 0.203, 0.7105], ["O", 0.6851, 0.7655, 0.5043], ["Dy", 0.8474, 0.3422, 0.8108], ["O", 0.5254, 0.6501, 0.5913], ["O", 0.0721, 0.4968, 0.498], ["Hf", 0.6057, 0.5471, 0.8288], ["O", 0.6646, 0.2178, 0.8121], ["Hf", 0.3296, 0.2031, 0.5959], ["Hf", 0.2309, 0.7264, 0.6914], ["Dy", 0.0401, 0.0113, 0.9297], ["O", 0.5538, 0.7345, 0.9566], ["O", 0.2474, 0.6378, 0.5772], ["O", 0.128, 0.6837, 0.8456], ["Hf", 0.8117, 0.4952, 0.9065], ["O", 0.8511, 0.6008, 0.5524], ["O", 0.8538, 0.3937, 0.9698], ["Dy", 0.4767, 0.6702, 0.741], ["O", 0.164, 0.0409, 0.725], ["O", 0.5962, 0.9827, 0.6971], ["O", 0.6465, 0.4754, 0.953], ["O", 0.6731, 0.8781, 0.8811], ["Dy", 0.0426, 0.2291, 0.5278], ["O", 0.2319, 0.4511, 0.8498], ["Dy", 0.7131, 0.2277, 0.5783], ["O", 0.713, 0.4043, 0.8605], ["Hf", 0.8635, 0.4827, 0.6003], ["O", 0.9397, 0.3944, 0.8805], ["O", 0.6155, 0.9717, 0.8022], ["O", 0.8089, 0.6147, 0.9619], ["Hf", 0.8309, 0.2089, 0.6971], ["O", 0.8161, 0.0767, 0.7389], ["O", 0.1729, 0.7544, 0.4922], ["Dy", 0.2178, 0.9422, 0.5225], ["O", 0.3767, 0.8388, 0.7142], ["Dy", 0.7859, 0.0321, 0.8388], ["O", 0.7109, 0.9932, 0.5713], ["O", 0.1037, 0.6033, 0.6761], ["Dy", 0.1251, 0.2546, 0.8226], ["O", 0.0771, 0.8527, 0.5637], ["O", 0.6229, 0.1095, 0.9894], ["O", 0.1604, 0.2869, 0.5858], ["Dy", 0.8119, 0.7835, 0.9207], ["O", 0.7564, 0.1386, 0.6413], ["O", 0.8195, 0.5935, 0.6493], ["Hf", 0.5355, 0.8439, 0.8374], ["O", 0.7375, 0.2105, 0.5086], ["O", 0.0226, 0.4529, 0.8071], ["O", 0.3889, 0.8057, 0.8015], ["Dy", 0.7257, 0.9484, 0.6463], ["Dy", 0.0719, 0.6451, 0.5434], ["O", 0.038, 0.5144, 0.5963], ["O", 0.3443, 0.8908, 0.461], ["Dy", 0.8999, 0.9392, 0.5523], ["Hf", 0.4301, 0.9733, 0.6756], ["O", 0.986, 0.8405, 0.9589], ["O", 0.1155, 0.8822, 0.7857], ["O", 0.1352, 0.3382, 0.6702], ["O", 0.6208, 0.7173, 0.7962], ["O", 0.237, 0.0569, 0.577], ["Hf", 0.046, 0.8429, 0.8411], ["O", 0.4386, 0.9542, 0.879], ["O", 0.1528, 0.9473, 0.8771], ["O", 0.2281, 0.0328, 0.9535], ["O", 0.8786, 0.8739, 0.4744], ["O", 0.1564, 0.666, 0.9763], ["Dy", 0.6568, 0.6056, 0.5414], ["Hf", 0.9349, 0.714, 0.6739], ["Hf", 0.5217, 0.5851, 0.9216], ["O", 0.9405, 0.1714, 0.8236], ["O", 0.2697, 0.6402, 0.7464], ["O", 0.471, 0.2596, 0.947], ["O", 0.4648, 0.535, 0.7904], ["O", 0.5647, 0.5156, 0.4936], ["Hf", 0.066, 0.5188, 0.8673], ["Dy", 0.2916, 0.9559, 0.7703], ["O", 0.3389, 0.1224, 0.6515], ["O", 0.4991, 0.4391, 0.8776], ["O", 0.4978, 0.1519, 0.5749]]}, "structure_after_r2scan": {"lattice_angstrom": [[11.229, 0.0, 0.0], [0.0, 11.229, 0.0], [0.0, 0.0, 31.246]], "sites_fractional": [["Ge", 0.9795, 0.9747, 0.4466], ["Ge", 0.2677, 0.2638, 0.4493], ["Ge", 0.994, 0.4636, 0.4509], ["Ge", 0.2499, 0.7617, 0.4436], ["Ge", 0.4731, 0.9735, 0.4455], ["Ge", 0.7739, 0.2527, 0.4566], ["Ge", 0.4859, 0.4637, 0.4486], ["Ge", 0.7543, 0.7767, 0.4544], ["Ge", 0.3718, 0.123, 0.4033], ["Ge", 0.3742, 0.6134, 0.4068], ["Ge", 0.8659, 0.1169, 0.4045], ["Ge", 0.8653, 0.6156, 0.4128], ["Si", 0.1301, 0.3714, 0.4025], ["Si", 0.1202, 0.8729, 0.3994], ["Si", 0.6338, 0.3659, 0.4067], ["Si", 0.6231, 0.8728, 0.4035], ["Si", 0.2464, 1.0, 0.3586], ["Si", 0.2479, 0.4985, 0.3594], ["Si", 0.7435, 0.9963, 0.359], ["Si", 0.7474, 0.4973, 0.362], ["Ge", 0.9995, 0.2461, 0.3603], ["Ge", 0.9908, 0.7412, 0.3611], ["Ge", 0.5046, 0.248, 0.3603], ["Ge", 0.4984, 0.7446, 0.3605], ["Ge", 0.1264, 0.1236, 0.3145], ["Ge", 0.3736, 0.3764, 0.3145], ["Ge", 0.1264, 0.6236, 0.3145], ["Ge", 0.3736, 0.8764, 0.3145], ["Ge", 0.6264, 0.1236, 0.3145], ["Ge", 0.8736, 0.3764, 0.3145], ["Ge", 0.6264, 0.6236, 0.3145], ["Ge", 0.8736, 0.8764, 0.3145], ["Ge", 0.0014, 0.9986, 0.2685], ["Ge", 0.2486, 0.2514, 0.2685], ["Ge", 0.0014, 0.4986, 0.2685], ["Ge", 0.2486, 0.7514, 0.2685], ["Ge", 0.5014, 0.9986, 0.2685], ["Ge", 0.7486, 0.2514, 0.2685], ["Ge", 0.5014, 0.4986, 0.2685], ["Ge", 0.7486, 0.7514, 0.2685], ["Ge", 0.3736, 0.1236, 0.2236], ["Ge", 0.3736, 0.6236, 0.2236], ["Ge", 0.8736, 0.1236, 0.2236], ["Ge", 0.8736, 0.6236, 0.2236], ["Si", 0.1264, 0.3764, 0.2236], ["Si", 0.1264, 0.8764, 0.2236], ["Si", 0.6264, 0.3764, 0.2236], ["Si", 0.6264, 0.8764, 0.2236], ["Si", 0.2486, 0.9986, 0.1797], ["Si", 0.2486, 0.4986, 0.1797], ["Si", 0.7486, 0.9986, 0.1797], ["Si", 0.7486, 0.4986, 0.1797], ["Ge", 0.0014, 0.2514, 0.1797], ["Ge", 0.0014, 0.7514, 0.1797], ["Ge", 0.5014, 0.2514, 0.1797], ["Ge", 0.5014, 0.7514, 0.1797], ["Ge", 0.1264, 0.1236, 0.1348], ["Ge", 0.3736, 0.3764, 0.1348], ["Ge", 0.1264, 0.6236, 0.1348], ["Ge", 0.3736, 0.8764, 0.1348], ["Ge", 0.6264, 0.1236, 0.1348], ["Ge", 0.8736, 0.3764, 0.1348], ["Ge", 0.6264, 0.6236, 0.1348], ["Ge", 0.8736, 0.8764, 0.1348], ["Ge", 0.0003, 0.0041, 0.086], ["Ge", 0.2426, 0.2613, 0.0844], ["Ge", 0.0054, 0.5003, 0.086], ["Ge", 0.2471, 0.7512, 0.0901], ["Ge", 0.4938, 0.0046, 0.0906], ["Ge", 0.7496, 0.2513, 0.0871], ["Ge", 0.5034, 0.4944, 0.0873], ["Ge", 0.7535, 0.7478, 0.0892], ["Ge", 0.3697, 0.1279, 0.043], ["Ge", 0.369, 0.6228, 0.0455], ["Ge", 0.8767, 0.1333, 0.0375], ["Ge", 0.8745, 0.6215, 0.0413], ["Si", 0.1374, 0.4022, 0.0327], ["Si", 0.1402, 0.8842, 0.0446], ["Si", 0.6349, 0.3818, 0.0406], ["Si", 0.6255, 0.8801, 0.0511], ["Si", 0.2814, 0.9807, 0.9974], ["Si", 0.2048, 0.5297, 0.9679], ["Si", 0.7217, 0.014, 0.0051], ["Si", 0.7546, 0.5002, 0.9898], ["Ge", 0.979, 0.2901, 0.9838], ["Ge", 0.029, 0.7466, 0.0021], ["Ge", 0.5147, 0.2372, 0.0003], ["Ge", 0.4855, 0.7747, 0.0053], ["O", 0.3807, 0.862, 0.5505], ["Dy", 0.5938, 0.1079, 0.7494], ["Hf", 0.3633, 0.7408, 0.5974], ["O", 0.8816, 0.8597, 0.8], ["O", 0.1351, 0.4685, 0.928], ["O", 0.3434, 0.6192, 0.6555], ["O", 0.3682, 0.3653, 0.6184], ["Hf", 0.5829, 0.2586, 0.8642], ["O", 0.6687, 0.4218, 0.592], ["O", 0.0667, 0.8285, 0.6869], ["O", 0.9865, 0.114, 0.6693], ["O", 0.7289, 0.5131, 0.7818], ["O", 0.9035, 0.6022, 0.7269], ["O", 0.9768, 0.0925, 0.5813], ["O", 0.1823, 0.2023, 0.89], ["O", 0.5245, 0.014, 0.496], ["Hf", 0.2867, 0.0627, 0.8751], ["Dy", 0.0887, 0.9521, 0.624], ["O", 0.9109, 0.9226, 0.8802], ["Dy", 0.5742, 0.9947, 0.9247], ["O", 0.9149, 0.329, 0.47], ["Dy", 0.055, 0.4471, 0.7321], ["Hf", 0.5247, 0.9783, 0.558], ["O", 0.3986, 0.8994, 0.9838], ["O", 0.2456, 0.0911, 0.8157], ["O", 0.4171, 0.1965, 0.868], ["O", 0.2678, 0.8494, 0.6391], ["Dy", 0.1988, 0.4783, 0.6248], ["O", 0.3461, 0.5262, 0.9502], ["Dy", 0.5124, 0.4938, 0.6335], ["O", 0.0234, 0.0327, 0.498], ["O", 0.5776, 0.5553, 0.6961], ["O", 0.8923, 0.3354, 0.7385], ["O", 0.1741, 0.3108, 0.759], ["Dy", 0.3162, 0.3482, 0.9038], ["Dy", 0.979, 0.9577, 0.7358], ["O", 0.8937, 0.3082, 0.5744], ["O", 0.378, 0.363, 0.4697], ["Dy", 0.7514, 0.468, 0.7094], ["O", 0.5121, 0.9022, 0.621], ["O", 0.8744, 0.3514, 0.6554], ["O", 0.3995, 0.083, 0.7306], ["Dy", 0.7911, 0.7188, 0.7672], ["O", 0.4595, 0.6641, 0.8647], ["O", 0.8938, 0.8525, 0.6224], ["O", 0.6735, 0.1276, 0.8902], ["Dy", 0.3001, 0.6162, 0.8188], ["O", 0.2083, 0.1971, 0.4954], ["O", 0.9105, 0.6268, 0.8814], ["Hf", 0.0036, 0.2475, 0.6263], ["O", 0.6724, 0.6169, 0.8835], ["O", 0.7441, 0.9365, 0.9615], ["O", 0.8232, 0.8197, 0.707], ["O", 0.6666, 0.2764, 0.7121], ["Dy", 0.2356, 0.1978, 0.7091], ["O", 0.6824, 0.7665, 0.5036], ["Dy", 0.8402, 0.3379, 0.8092], ["O", 0.5148, 0.6442, 0.5901], ["O", 0.0654, 0.4932, 0.4989], ["Hf", 0.5972, 0.5432, 0.8264], ["O", 0.6567, 0.2133, 0.8091], ["Hf", 0.3193, 0.198, 0.5942], ["Hf", 0.2218, 0.7206, 0.6901], ["Dy", 0.0341, 0.9993, 0.9277], ["O", 0.545, 0.7276, 0.9555], ["O", 0.2374, 0.6339, 0.577], ["O", 0.1196, 0.6765, 0.8436], ["Hf", 0.8022, 0.4935, 0.9046], ["O", 0.8424, 0.5967, 0.5512], ["O", 0.8547, 0.3969, 0.9711], ["Dy", 0.4662, 0.6624, 0.7389], ["O", 0.1554, 0.0361, 0.7242], ["O", 0.5867, 0.9805, 0.6949], ["O", 0.645, 0.4735, 0.9514], ["O", 0.6648, 0.8761, 0.8789], ["Dy", 0.0337, 0.2259, 0.5267], ["O", 0.2218, 0.4412, 0.849], ["Dy", 0.7079, 0.2217, 0.5769], ["O", 0.704, 0.4011, 0.8582], ["Hf", 0.8539, 0.4793, 0.5986], ["O", 0.9297, 0.3894, 0.8794], ["O", 0.6036, 0.967, 0.8005], ["O", 0.8047, 0.6135, 0.9582], ["Hf", 0.8209, 0.2029, 0.6969], ["O", 0.8065, 0.0714, 0.7391], ["O", 0.1692, 0.7502, 0.4916], ["Dy", 0.2088, 0.9386, 0.521], ["O", 0.3688, 0.8336, 0.7131], ["Dy", 0.7787, 0.0257, 0.8345], ["O", 0.7015, 0.9878, 0.5715], ["O", 0.0956, 0.5973, 0.6754], ["Dy", 0.1181, 0.2497, 0.8217], ["O", 0.0674, 0.8507, 0.5618], ["O", 0.6155, 0.1062, 0.9877], ["O", 0.1485, 0.2836, 0.5859], ["Dy", 0.8026, 0.7798, 0.918], ["O", 0.7491, 0.1341, 0.6402], ["O", 0.8089, 0.5886, 0.6481], ["Hf", 0.5244, 0.8388, 0.8362], ["O", 0.7461, 0.1974, 0.5079], ["O", 0.0138, 0.445, 0.8053], ["O", 0.3778, 0.7992, 0.8009], ["Dy", 0.7175, 0.9433, 0.6443], ["Dy", 0.064, 0.6437, 0.5426], ["O", 0.0276, 0.5148, 0.5963], ["O", 0.3401, 0.8898, 0.4611], ["Dy", 0.8905, 0.9381, 0.5497], ["Hf", 0.4201, 0.9685, 0.6741], ["O", 0.9791, 0.8313, 0.9568], ["O", 0.106, 0.8786, 0.7845], ["O", 0.1229, 0.3339, 0.6701], ["O", 0.6086, 0.7119, 0.7939], ["O", 0.2233, 0.0526, 0.5765], ["Hf", 0.0363, 0.8348, 0.839], ["O", 0.4304, 0.9472, 0.8786], ["O", 0.1449, 0.9375, 0.8756], ["O", 0.2197, 0.0244, 0.9532], ["O", 0.8764, 0.8723, 0.4736], ["O", 0.1521, 0.6602, 0.979], ["Dy", 0.649, 0.6073, 0.5403], ["Hf", 0.9261, 0.7088, 0.6718], ["Hf", 0.5139, 0.5785, 0.9203], ["O", 0.933, 0.1661, 0.8219], ["O", 0.2621, 0.6357, 0.7455], ["O", 0.4548, 0.2581, 0.9493], ["O", 0.4559, 0.5266, 0.7889], ["O", 0.5624, 0.5142, 0.4927], ["Hf", 0.0563, 0.512, 0.8647], ["Dy", 0.283, 0.951, 0.7691], ["O", 0.3292, 0.1174, 0.6497], ["O", 0.4898, 0.4323, 0.8772], ["O", 0.4876, 0.1453, 0.5744]]}, "definitions": "The barrier for holes is the channel's valence edge less the insulator's, and that for electrons is the insulator's conduction edge less the channel's. By our own rule, the glass's valence edge passes over one filled level for every 20 anions, which in oxides usually puts it 0.2 to 0.7 eV under the highest, and with nitrogen can put it further. Its conduction edge passes over up to as many empty levels that are spread over fewer than ten atoms.", "run_times": ["r²SCAN and HSE06 on the channel's crystal in our DFT code (8 atoms): 227 s on 16 vCPUs (AMD EPYC).", "melt, quench and vibrations of the glass with PET-MAD, 6 runs (100 atoms): 856 to 1,541 s each on 4 vCPUs (AMD EPYC, Intel Xeon).", "r²SCAN relaxation of the glass in our DFT code, 6 runs (100 atoms): 119 to 404 s each on 16 vCPUs (AMD EPYC, Intel Xeon).", "levels of the glass in our DFT code, once with HSE06 and twice with dielectric-dependent PBE0, 6 runs (100 atoms): 365 to 754 s each on 16 vCPUs (AMD EPYC).", "melt and quench of the insulator on the channel with PET-MAD, 10 runs (220 atoms): 492 to 1,207 s each on 16 vCPUs (AMD EPYC, Intel Xeon).", "r²SCAN relaxation of the stack in our DFT code, 10 runs (220 atoms): 220 to 451 s each on 16 vCPUs (AMD EPYC)."]}